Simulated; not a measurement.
{"formula": "Ru2SbAs3", "space_group": "Pm", "property": "piezoelectric response", "method": {"name": "r²SCAN, from the Berry phases and stresses of strained cells, the Born charges and the vibrations at Γ, at 0 K", "program": "dft", "known_error": "In our tests of r²SCAN on three crystals like wurtzite, d₃₃ was 2 to 20% from the measured one, and a soft crystal's coefficients, or those whose electrons' and atoms' parts largely cancel, can be much further off."}, "notes": ["The coefficients are the independent ones of one domain, in Voigt's notation, with x along a and y in the plane of a and b. e is for a held strain, and d for a free crystal. Both change sign in the inverted crystal.", "The values leave out spin–orbit coupling."], "caution": "The crystal's structure or ground state is in some doubt; see the notes after the results.", "structure": {"cell": {"a": 5.574, "b": 3.062, "c": 6.343, "beta": 91.31}, "sites": [["Ru", "1a", 0, 0, 0], ["Ru", "1b", 0.4808, 0.5, 0.5174], ["Sb", "1a", 0.8241, 0, 0.3741], ["As", "1a", 0.1773, 0, 0.6515], ["As", "1b", 0.3205, 0.5, 0.1421], ["As", "1b", 0.6666, 0.5, 0.8766]], "relaxed_in": "r²SCAN", "starting_structure": "a calculated one from the Open Quantum Materials Database"}, "values": {"largest_longitudinal_e_C_per_m2": 0.19, "largest_longitudinal_d_pC_per_N": 0.7, "largest_shear_d_pC_per_N": 1.6, "size_of_hydrostatic_d_pC_per_N": 0.6, "largest_longitudinal_g_mV_m_per_N": 2.3, "largest_thickness_coupling_k2_percent": 0.0, "largest_shear_thickness_coupling_k2_percent": 0.1, "largest_clamped_film_e31f_C_per_m2": 0.15, "largest_harvesting_figure_GPa": 0.08, "e_C_per_m2": {"e11": -0.12, "e12": 0.01, "e13": -0.01, "e15": 0.01, "e24": 0.01, "e26": -0.21, "e31": 0.07, "e32": -0.1, "e33": -0.18, "e35": -0.01}, "d_pC_per_N": {"d11": -0.5, "d12": 0.2, "d13": 0.1, "d15": 0.1, "d24": 0.1, "d26": -1.6, "d31": 0.6, "d32": -0.5, "d33": -0.6, "d35": -0.1}, "elastic_constants_GPa": {"C11": 297, "C12": 97.7, "C13": 99.1, "C22": 247, "C23": 40.9, "C33": 355, "C44": 69.4, "C55": 138, "C66": 127, "C15": -3.7, "C25": -1.9, "C35": -8.4, "C46": -0.4}}, "ground_state": {"method": "r²SCAN", "program": "dft", "energy_above_hull_meV_per_atom": 41, "magnetic_order": "none"}, "notes_on_the_results": {"notes": ["The longitudinal e is largest in size along (x, y, z) = (−0.71, −0.71, 0.01), at +0.19 C/m². Of that, −0.03 comes from the electrons with the atoms held, and +0.22 from the atoms' shifts, to which the vibration at 226 cm⁻¹ (53% As, 37% Sb and 10% Ru, by kinetic energy) gives +0.26.", "A plate's most nearly longitudinal thickness vibration has a coupling k² of under 0.1%, however the plate is cut. A shear thickness vibration's k² is up to 0.1%, with the normal along b. Its motion is along (x, y, z) = (1.00, 0.00, −0.01), with an e of 0.21 C/m² in size and a stiffness at zero field of 127 GPa. The static permittivity along that normal is 36.8.", "In a film that its substrate holds in the plane, the transverse coefficient e₃₁,f, which is the charge on its faces for a stretch in the plane, is up to 0.15 C/m² in size, with the film's normal along (x, y, z) = (0.64, 0.77, 0.00). With that normal, e₃₁,f is +0.15 C/m² for a stretch along (x, y, z) = (0.77, −0.64, −0.03), against +0.05 for one across that. Of the +0.15, −0.04 comes from the electrons with the atoms held, and +0.19 from the atoms' shifts, to which the vibration at 141 cm⁻¹ (87% As, by kinetic energy) gives +0.33. The harvesting figure e₃₁,f²/ε is up to 0.08 GPa, with the normal along (x, y, z) = (0.65, 0.76, −0.05), where the film's relative permittivity is 34.4.", "In size, the largest longitudinal d is 0.7 pC/N, along (x, y, z) = (0.75, 0.66, −0.10). The largest voltage coefficient g of a plate with electrodes on its faces, which is d over the free crystal's permittivity, both along its normal, is 2.3 mV m/N, along (x, y, z) = (−0.81, 0.57, 0.15). The largest shear coefficient of any cut is 1.6 pC/N in size, with the field along b, and the shear in a plane that contains the field. The hydrostatic coefficient, which is the polarisation that an equal pressure on all sides gives, is 0.6 pC/N in size.", "The remaining notes are on the crystal's structure and ground state.", "In r²SCAN, a gap as narrow as this crystal's is often half the real one, or less."]}, "run_times": {"this_property": ["r²SCAN DFPT Γ-point phonons, permittivity and Born charges with their ground state (6 atoms, 336 k-points, further k-points of its own for the field's response): 33 s on 16 vCPUs (AMD EPYC).", "r²SCAN single point with Berry-phase polarisation, 5 runs (6 atoms, 840 k-points): 47 to 64 s each on 4 vCPUs (Intel Xeon), summing to 5.0 min.", "r²SCAN single point with Berry-phase polarisation, 4 runs (6 atoms, 840 k-points): 9 to 18 s each on 16 vCPUs, summing to 46 s.", "Together these used 41 vCPU-minutes."]}}